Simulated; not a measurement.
{"formula": "Cr2SiO4", "space_group": "Fddd", "property": "refractive index and optical absorption", "method": {"name": "r²SCAN+U by independent particles, moved to HSE06's gap, without excitons, local fields, phonons or spin–orbit coupling", "program": "dft", "known_error": "We have no test on magnets, and in our tests on 54 other crystals with direct gaps over 1.2 eV, it missed the refractive index measured below the gap by 3% on average."}, "notes": ["In a magnet one shift for all transitions is crude, and those within an ion's own shell, which colour many such crystals, are missing.", "The onsets share the error of HSE06's gap. In our tests on 44 magnetic insulators of 3d metals, HSE06 missed the measured gap, mostly an edge of absorption, by 0.7 eV on average, and was usually too wide.", "The remaining notes are on the crystal's structure and ground state.", "In our tests on oxides, the gap in r²SCAN with a U missed measured ones by 0.5 eV on average, and was about as often too wide as too narrow.", "r²SCAN+U can choose the wrong magnetic order, or give one to a crystal that really has none."], "caution": "The crystal's structure or ground state is in some doubt; see the notes after the results.", "values": {"refractive_index_at_long_wavelengths": 1.91, "electronic_permittivity": 3.64, "refractive_index_at_589_nm": 1.95, "refractive_index_at_589_nm_by_polarisation": {"along a": 1.9, "along b": 2.01, "along c": 1.92}, "birefringence_at_long_wavelengths": 0.098, "birefringence_at_589_nm": 0.118, "abbe_number": 33, "onset_of_direct_absorption_at_1_per_μm_eV": 4.22, "onset_above_band_gap_eV": 0.28, "onset_of_direct_absorption_at_10_per_μm_eV": 5.35, "direct_absorption_at_589_nm_per_μm": 0, "efficiency_of_an_ideal_solar_cell_0.5_μm_thick_by_direct_absorption_percent": 0.0}, "structure": {"origin_choice": 2, "cell": {"a": 5.685, "b": 9.686, "c": 11.18}, "sites": [["Cr", "16f", 0.125, 0.4826, 0.125], ["Si", "8a", 0.125, 0.125, 0.125], ["O", "32h", 0.0434, 0.2706, 0.4509]], "relaxed_in": "r²SCAN+U (U = 1 eV on Cr)", "starting_structure": "a measured one from the Crystallography Open Database"}, "ground_state": {"method": "r²SCAN+U", "program": "dft", "energy_above_hull_meV_per_atom": 90, "magnetic_order": "antiferromagnetic"}, "notes_on_the_results": {"notes": ["Every transition is moved up by 1.31 eV, which makes the least direct gap 4.01 eV, as in HSE06. The band gap in HSE06 is 3.94 eV, and without phonons nothing is absorbed between the two.", "The transition across r²SCAN+U's least direct gap, at Γ, is forbidden or nearly so: its Kane energy 2|p|²/m is under 0.01 eV. No transition at that point up to 3.0 eV higher has a mean Kane energy of 1 eV.", "Some polarisation reaches 1 per μm at 4.21 eV, and at 4.34 eV all of them do, a spread of 0.14 eV. By axis, it is first reached at 4.34 eV along a, 4.21 eV along b and 4.22 eV along c.", "Up to 11 eV, the mean ε₂, smoothed, has 5 peaks, of which the lowest in energy and the most prominent are 0.64 at 4.7 eV, 3.6 at 5.8 eV, 2.8 at 7.7 eV and 4.7 at 9.2 eV.", "The remaining notes are on the crystal's structure and ground state.", "The lowest calculated mixture of competing phases rests on the fitted energy of Cr, with which that metal's compounds are usually off by 0.1 eV for each of its atoms, and seldom by over 0.3. Alloys and other metal-rich compounds of Cr are left out in r²SCAN+U, and one of them might lower the mixture."]}, "run_times": {"this_property": ["HSE06 single point with band energies (14 atoms, 45 k-points, bands at 2 k-points, spin-polarised): 94 s on 16 vCPUs (AMD EPYC).", "r²SCAN+U single point with independent-particle optics, 2 runs (14 atoms, 240 k-points, spin-polarised): 26 s (1 k-point for the optics, 41 empty bands) and 3.6 min (57 empty bands) on 16 vCPUs (AMD EPYC).", "Together these used 90 vCPU-minutes."]}}